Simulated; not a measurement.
{"formula": "PtP2", "space_group": "Pa-3", "property": "point defect", "of": {"defect": "S on P's site"}, "method": {"name": "HSE06 supercell at one k-point, with the atoms held where r²SCAN left them after a search in PBEsol, and corrected for its size", "program": "VASP 6.6.1, with our DFT code for the band gap and the permittivities, our DFT code for the step to the valence-band top, and pydefect 0.10.1 for the correction", "known_error": "Twenty donors' levels were 0.13 eV from measured ones on average, but the eight deeper than 0.1 eV were 0.3 off and the worst 1.2. Any check of this hybrid's levels against measurement, here or in the notes, used r²SCAN's step from the supercell's highest filled level to the valence-band top. None was repeated with the hybrid's own step, which is used here. That step is calculated in our DFT code, and is taken to be the same in VASP."}, "notes": ["Charges from +1 to −1 were calculated, in a supercell of 48 atoms whose images lie 9.9 Å apart. There, at one mean-value k-point, away from Γ, VASP relaxed ten defect structures with PBEsol, and then, with r²SCAN, the best at each charge that the defect held. A relaxation stops, often at its first step in the second functional, once it is predicted to gain under 4 meV more in the first or 8 meV in the second, and that gain is counted. One that runs out of steps may have up to 50 meV left. The size correction (after Kumagai and Oba) uses a static permittivity of 19.9.", "Only the nearest neighbours are listed, so longer bonds may be left out.", "The remaining notes are on the crystal's structure and ground state.", "The gap in r²SCAN is typically 20 to 30% too narrow, by our tests."], "caution": "Some of these results are doubtful; see the notes after them.", "values": {"host_band_gap_eV": 1.68, "stable_charges": [1, 0], "further_charges_may_be_stable": true, "transition_levels": [{"charges": "+1/0", "above_valence_band_eV": null, "below_conduction_band_eV": null}]}, "structure": {"cell": {"a": 5.725}, "sites": [["Pt", "4a", 0, 0, 0], ["P", "8c", 0.39, 0.39, 0.39]], "relaxed_in": "r²SCAN", "starting_structure": "a measured one from the Crystallography Open Database"}, "ground_state": {"method": "r²SCAN", "program": "our DFT code", "energy_above_hull_meV_per_atom": 0, "magnetic_order": "none"}, "notes_on_the_results": {"notes": ["VASP then ran HSE06 on three of the defect's structures and on the perfect cell, with the atoms held. Those are the states that were stable in r²SCAN or might become so, and the hybrid hasn't tested any other charge. The valence-band top is the perfect cell's highest level, moved by HSE06's own step from its k-point to the true top, and the gap of 1.7 eV is HSE06's by our DFT code. These values leave out spin–orbit coupling, which hardly changes the ground state's gap. The step from the perfect cell's highest filled level to the valence-band top is 0.64 eV, by two HSE06 runs in our DFT code on r²SCAN's structures: the perfect supercell at its one k-point, and the crystal's own cell on a k-mesh. Having only one k-point shifts that level, usually downwards through the exact exchange, and counting the step from it cancels that error.", "A carrier is widely spread in the hybrid. In so small a cell its exchange with itself and the size correction then make its level too deep, so that isn't settled.", "A charge of −1 isn't counted, since its last carriers are probably the band's own, which only so small a cell holds near the defect.", "As the Fermi level rises through the gap, the defect's charge seems to go from +1 to 0, then −1. (+1/0) isn't settled, and came out 1.38 eV above the valence-band top and 0.30 eV below the conduction-band bottom. (0/−1) isn't settled, and came out 1.61 eV above the valence-band top and 0.07 eV below the conduction-band bottom.", "Counting from the valence-band top, the study from r²SCAN's energies, in the same gap, has (+1/0) at 1.51 eV.", "At a charge of +1, it has 1 P at 2.18 Å and 3 Pt at 2.43 Å, where P had 1 P at 2.18 Å and 3 Pt at 2.40 Å. At a charge of 0, with one unpaired electron and 46% of the atoms' spin on three Pt and one S, it has 1 P at 2.19 Å and 3 Pt at 2.43 to 2.46 Å, where P had 1 P at 2.18 Å and 3 Pt at 2.40 Å. At a charge of −1, it has 1 P at 2.23 Å and 3 Pt at 2.44 to 2.48 Å, where P had 1 P at 2.18 Å and 3 Pt at 2.40 Å.", "At a charge of 0 and −1 a carrier has a wide orbital, which in so small a cell gains up to 0.17 eV too much by exchange with itself, so it may be bound that much less.", "This method has missed carriers that trap themselves on low-spin Co in its oxides, so it may miss one on Pt here, and a level near a band edge may in truth be deeper. At a charge of −1 the extra electrons spread widely from each of the search's usual starting structures that settled in PBEsol, whose conduction band lies too low. A DX centre isn't ruled out.", "The remaining notes are on the crystal's structure and ground state.", "Learned potentials relaxed some other structures of this formula and put them higher, and DFT didn't calculate them, so one may still be lower."]}, "run_times": {"this_property": ["Our DFT code, r²SCAN single point (12 atoms, 54 k-points): 6 s on 4 vCPUs (AMD EPYC).", "Our DFT code, HSE06 single point with band energies (12 atoms, 5×5×5 k-mesh, bands at 4 k-points): 63 s on 16 vCPUs (AMD EPYC).", "Our DFT code, r²SCAN single point with band energies (12 atoms, 5×5×5 k-mesh, bands at 4 k-points): 5 s on 4 vCPUs (AMD EPYC).", "Our DFT code, r²SCAN DFPT Γ-point phonons, permittivity and Born charges with their ground state (12 atoms, 5×5×5 k-mesh, 8×8×8 k-mesh for the density and further k-points of its own for the field's response): 48 s on 16 vCPUs (AMD EPYC).", "pydefect, finite-size charge corrections, 12 runs: 2 to 3 s each on 4 vCPUs, summing to 25 s.", "Our DFT code, HSE06 single point of the perfect supercell for the step to the valence-band top (48 atoms, 1 k-point): 20 s on 16 vCPUs (Intel Xeon).", "Our DFT code, HSE06 single point with band edges for the step to the valence-band top (12 atoms, 125 k-points): 25 s on 16 vCPUs (Intel Xeon).", "Its runs, timed or not, include those on the perfect crystal, and the semilocal search for the defect's structures."]}}